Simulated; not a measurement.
{"formula": "Tl2GeSe3", "space_group": "P-1", "property": "point defect", "of": {"defect": "interstitial Tl"}, "method": {"name": "r²SCAN+rVV10 supercell at one k-point, searched from several starting structures in PBEsol, corrected for its size, and set against HSE06's band edges", "program": "VASP 6.6.1, with our DFT code for the band edges and the permittivity, and pydefect 0.10.1 for the correction"}, "notes": ["Charges from +1 to −1 were calculated, in a supercell of 48 atoms whose images lie 11.2 Å apart. There, at one mean-value k-point, away from Γ, VASP relaxed six defect structures with PBEsol, and then, with r²SCAN+rVV10, the best at each charge that the defect held. A relaxation stops, often at its first step in the second functional, once it is predicted to gain under 4 meV more in the first or 8 meV in the second, and that gain is counted. One that runs out of steps may have up to 50 meV left. The size correction (after Kumagai and Oba) uses a static permittivity of 15 to 28 by axis.", "Only its likeliest places were calculated, so a lower one may have been missed. Only the nearest neighbours are listed, so longer bonds may be left out.", "The remaining notes are on the crystal's structure and ground state.", "The gap in r²SCAN+rVV10 is typically 20 to 30% too narrow, by our tests."], "caution": "Some of these results are doubtful; see the notes after them.", "values": {"stable_charges": null, "transition_levels": null, "formation_energy_with_fermi_level_at_valence_band_top_eV": null, "formation_energy_with_fermi_level_in_mid_gap_eV": null}, "structure": {"cell": {"a": 6.893, "b": 6.885, "c": 8.728, "alpha": 91.09, "beta": 110.97, "gamma": 113.61}, "sites": [["Tl", "2i", 0.1126, 0.4422, 0.3322], ["Tl", "2i", 0.2503, 0.1778, 0.8938], ["Ge", "2i", 0.4318, 0.0483, 0.3126], ["Se", "2i", 0.2245, 0.9656, 0.4932], ["Se", "2i", 0.2357, 0.7755, 0.0794], ["Se", "2i", 0.4842, 0.6025, 0.7353]], "relaxed_in": "r²SCAN+rVV10", "starting_structure": "a calculated one from the Materials Project"}, "ground_state": {"method": "r²SCAN+rVV10", "program": "our DFT code", "energy_above_hull_meV_per_atom": 0, "magnetic_order": "none"}, "notes_on_the_results": {"notes": ["The band edges are HSE06's, by our DFT code, 1.6 eV apart. Aligned by the mean electrostatic potential, HSE06's valence-band top lies 0.14 eV below r²SCAN+rVV10's, and its conduction-band bottom 0.21 eV above r²SCAN+rVV10's, whose gap is 1.25 eV with the supercell's settings. These values leave out spin–orbit coupling, which narrows the ground state's gap by 0.04 eV. Unless it is said below, a deep level stays put while those edges move, so its depth changes by that edge's shift.", "The defect's levels aren't settled, since at a charge of −1 the whole cell rearranged. Started from the same rearrangement, the perfect supercell gains nothing that matters in PBEsol, so the rearrangement is the defect's own, and reaches too far for this cell.", "The study goes on without counting those runs of the defect, so none of the numbers below is settled. That leaves no calculated state at a charge of −1, though one there may be stable. It may lie far lower, so any formation energy below may be far too high, and any charge beyond those that were calculated is a guess. As the Fermi level rises through the gap, the defect's charge goes from +1 to 0. (+1/0) is shallow: no deeper state of its electron was found, and a hydrogen-like model with a calculated band mass of 0.42 free-electron masses binds it by roughly 0.012 eV.", "At a charge of +1, it has 5 Se at 2.93 to 3.35 Å and 2 Tl at 3.08 to 3.26 Å, and one Tl atom has moved 1.1 Å away from it.", "Formation energy, not settled: 0.97 eV with the Fermi level in mid-gap (0.17 eV at the valence-band top and 1.76 eV at the conduction-band bottom), under the conditions of growth that favour the defect most, with a chemical potential, counted from the element at 0 K, of −0.55 eV for Tl, in equilibrium with solid Tl₃GeSe₃ (structure by analogy). Under the conditions that favour it least, it costs 0.20 eV more.", "At a charge of −1 at least one starting structure didn't settle, or rearranged the whole cell, and is left out.", "These further numbers aren't settled. A state at a charge of −1 isn't counted, since the whole cell rearranged. If it is counted, then by r²SCAN+rVV10's own states, at +1 and −1, (+1/−1) lies 0.28 eV below the conduction-band bottom."], "on_the_method": {"known_error": "This sort of defect wasn't checked systematically, but donors' levels deeper than 0.1 eV were 0.4 eV from measured ones on average, and anion vacancies' 0.6 eV; formation energies were 0.5 eV off for Schottky and Frenkel pairs, nearly all in halides, and a like calculation of neutral oxygen vacancies was 0.8 eV off."}}, "run_times": {"this_property": ["Our DFT code, r²SCAN single point (12 atoms, 36 k-points): 15 s on 4 vCPUs (AMD EPYC).", "Our DFT code, r²SCAN single point (12 atoms, 120 k-points): 12 s on 16 vCPUs (AMD EPYC).", "Our DFT code, r²SCAN single point with band energies, 3 runs (12 atoms, 36 k-points): from 11 s (bands at 75 k-points) to 15 s (bands at 106 k-points) on 16 vCPUs (AMD EPYC), summing to 39 s.", "Our DFT code, HSE06 single point with band energies (12 atoms, 48 k-points, bands at 5 k-points): 2.6 min on 32 vCPUs (Intel Xeon).", "Our DFT code, r²SCAN single point with band energies (12 atoms, 60 k-points, bands at 4 k-points): 34 s on 4 vCPUs (Intel Xeon).", "Our DFT code, r²SCAN DFPT Γ-point phonons, permittivity and Born charges with their ground state (12 atoms, 80 k-points, 180-point k-mesh for the density and further k-points of its own for the field's response): 2.4 min on 16 vCPUs (AMD EPYC).", "Our DFT code, r²SCAN DFPT Γ-point phonons with their ground state (12 atoms, 280 k-points): 3.2 min on 16 vCPUs (AMD EPYC).", "pydefect, finite-size charge corrections, 7 runs: 2 to 3 s each on 4 vCPUs, summing to 17 s.", "Its runs, timed or not, include those on the perfect crystal, and any on an element, but not those behind its hull of competing phases."]}}